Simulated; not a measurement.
{"formula": "NbSeS", "space_group": "P6_3mc", "property": "altermagnetism and spin splitting", "method": {"name": "r²SCAN+rVV10", "program": "dft", "known_error": "Its classing of a given order agreed with a second analysis for all 137 antiferromagnets in our tests, so it is as sure as the calculated order and structure."}, "notes": ["These values belong to the calculated collinear order, which may well not be the real one, and another order would have others.", "In the calculated order, spins are parallel out to 3.40 Å, and opposed in all of the Nb–Nb pairs at 5.90 Å and in 2/3 at 6.81 Å. The real crystal's pattern can be another.", "The remaining notes are on the crystal's structure and ground state.", "r²SCAN+rVV10 can choose the wrong magnetic order, or give one to a crystal that really has none."], "caution": "The crystal's structure or ground state is in some doubt; see the notes after the results.", "values": {"is_altermagnet": false, "largest_spin_moment_within_a_sphere_μB": 0.44, "best_other_order_less_best_altermagnet_meV_per_magnetic_atom": -6.2}, "structure": {"cell": {"a": 3.404, "c": 12.483}, "sites": [["Nb", "2a", 0, 0, 0], ["Se", "2b", "1/3", "2/3", 0.1375], ["S", "2b", "1/3", "2/3", 0.8793]], "relaxed_in": "r²SCAN+rVV10", "starting_structure": "a calculated one from the Open Quantum Materials Database"}, "ground_state": {"method": "r²SCAN+rVV10", "program": "dft", "energy_above_hull_meV_per_atom": 10, "magnetic_order": "antiferromagnetic"}, "notes_on_the_results": {"notes": ["It isn't an altermagnet, since a translation takes one spin's atoms to the other's, which makes the two spins' bands the same at every k-point. Of the orders that were searched, the best altermagnet lies 6.2 meV per magnetic atom higher. That compares the best order of each sort on the structure and k-points of the search's rougher runs, and so leaves out what each gains by relaxing. The two oppose about the same shares of the near pairs of spins, so a list of orders by those shares may show them as one.", "The remaining notes are on the crystal's structure and ground state.", "In its magnetic order, a distortion shifts atoms by up to 0.02 Å, which is averaged out in the structure that is given.", "Calculated moments can open a gap as narrow as this crystal's in one that is really a metal, as r²SCAN's do in TaSe₂, though a real gap may also be wider."]}}